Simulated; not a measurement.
{"material": "amorphous Ti₅₁Bi₄₀Nb₉ oxide", "nominal_atomic_percent": {"Bi": 14.06, "Nb": 3.16, "O": 64.85, "Ti": 17.93}, "how_its_cells_were_made": "The learned potential PET-MAD-S 1.6 cooled 6 melts of about 100 atoms (starting temperature 3400 to 3800 K) at 76 to 84 K/ps, with its pressure corrected to DFT's, to 45% of their starting temperature, and then to 300 K in a few ps. VASP, in r²SCAN+rVV10 without spin, then relaxed each glass's atoms and volume at 0 K. Springs kept the hot anions from pairing. So fast a quench leaves more disorder than a real glass has, and the composition may really crystallise or unmix.", "cell": "Number 3 of 5. One cell's values scatter about the glass's.", "atoms_in_the_cell": {"Bi": 14, "Nb": 4, "O": 67, "Ti": 18}, "structure": {"method": "A learned potential's quench, last relaxed in r²SCAN+rVV10 by our DFT code.", "cubic_cell_side_angstrom": 11.029, "positions_angstrom": {"Bi": [[4.21, 2.58, 6.82], [1.31, 2.21, 1.92], [6.15, 5.93, 4.67], [2.4, 5.72, 7.46], [0.13, 8.4, 5.72], [5.52, 5.42, 9.14], [10.2, 4.34, 10.74], [3.58, 10.5, 1.66], [3.73, 5.48, 1.4], [1.06, 4.96, 4.39], [9.52, 10.63, 8.57], [0.42, 2.56, 6.72], [8.72, 3.08, 3.99], [8.16, 1.11, 0.31]], "Nb": [[1.83, 10.58, 7.93], [9.21, 5.68, 6.96], [10.39, 10.74, 3.27], [4.52, 8.75, 7.07]], "O": [[4.4, 6.54, 3.23], [2.82, 9.76, 6.33], [8.32, 5.73, 10.9], [7.06, 4.85, 3.1], [9.64, 1.36, 2.94], [0.47, 5.33, 1.12], [6.53, 3.28, 0.65], [10.15, 6.19, 8.88], [4.47, 0.76, 5.14], [8.59, 1.86, 9.31], [6.45, 8.17, 6.82], [2.91, 0.76, 8.95], [6.65, 7.86, 10.07], [0.48, 1.01, 8.66], [8.05, 5.05, 5.67], [4.19, 4.11, 10.55], [1.78, 7.21, 2.76], [8.07, 10.32, 2.32], [5.25, 1.4, 10.19], [4.69, 9.61, 10.75], [8.06, 10.45, 6.77], [6.75, 1.48, 4.02], [6.79, 3.81, 8.67], [4.17, 7.15, 7.98], [5.46, 9.26, 2.18], [2.05, 3.89, 5.96], [4.38, 4.65, 7.49], [0.73, 11.01, 4.43], [4.08, 7.31, 0.24], [2.08, 9.18, 0.59], [9.36, 8.53, 9.14], [5.35, 10.31, 7.8], [9.43, 3.91, 7.67], [9.87, 6.76, 2.96], [3.13, 9.26, 8.63], [0.73, 9.61, 9.51], [7.69, 6.26, 8.13], [10.48, 9.1, 2.14], [7.64, 7.81, 1.49], [0.97, 7.75, 7.55], [4.32, 3.34, 2.23], [1.86, 6.95, 9.83], [7.48, 7.64, 4.23], [0.33, 2.42, 11.02], [4.88, 3.4, 4.93], [0.78, 0.13, 1.74], [5.38, 0.93, 2.06], [10.8, 3.23, 4.6], [9.86, 10.84, 10.95], [4.53, 8.15, 5.27], [9.37, 9.5, 4.4], [9.03, 3.77, 1.46], [9.23, 7.74, 6.44], [8.55, 1.92, 6.0], [10.81, 7.85, 0.14], [6.31, 1.77, 7.15], [1.64, 3.42, 8.62], [2.99, 9.59, 3.67], [10.9, 5.73, 5.98], [7.27, 10.64, 10.08], [6.65, 10.12, 4.79], [0.07, 10.17, 6.96], [2.05, 1.06, 6.42], [5.85, 5.97, 0.99], [2.4, 6.61, 5.35], [2.82, 1.85, 0.43], [2.93, 1.33, 3.36]], "Ti": [[7.9, 2.74, 7.89], [4.75, 2.64, 0.44], [5.55, 10.76, 9.59], [1.67, 2.02, 9.71], [4.77, 2.1, 3.63], [5.91, 7.95, 0.71], [3.22, 7.68, 4.05], [8.29, 7.11, 9.62], [7.39, 4.74, 1.3], [0.25, 7.0, 1.78], [2.96, 8.35, 10.25], [6.49, 10.65, 3.02], [0.19, 9.76, 0.42], [8.68, 8.19, 2.88], [0.19, 7.66, 9.2], [2.74, 0.09, 4.85], [7.74, 8.83, 5.83], [7.08, 0.75, 5.82]]}}, "density": {"method": "The volume that VASP's r²SCAN+rVV10 gave after the learned potential's quench.", "known_error": "It was 4% from the measured density (root mean square) in 45 oxide glasses and dense films.", "g_per_cm3": 6.47}, "thermal_conductivity": {"method": "Calculated by the harmonic theory of Allen and Feldman, in r²SCAN+rVV10 without spin, by our plane-wave PAW DFT code. That relaxed the cell's atoms again at its volume, to 0.003 eV/Å, and found its force constants by perturbation theory, at 500 eV and Γ. They were interpolated to 4×4×4 wavevectors, with the long-ranged forces of the Born charges. A mode's diffusivity sums its couplings to the others by the heat flux, and we gave that sum's delta function a Gaussian's standard deviation of 1 meV, which is four spacings of the lower half of the modes. The modes have Bose–Einstein statistics, and the structure is frozen at every temperature. Anharmonicity, the long free paths of sound waves, any electrons' heat and a film's interfaces are left out.", "known_error": "It usually reads low, and it failed its check on films. For about 55 bulk oxide glasses at room temperature, it gave a median 0.8 of the measured value, and 0.65 to 1.1 for eight in ten. About a quarter of those were measured as diffusivities, which we multiplied by our own heat capacities. For 19 oxide and nitride films the median was 0.8 too, but that range was 0.5 to 1.6, and it predicted the changes between one laboratory's films no better than assuming none. In–Zn and In–Ga–Zn oxides read 0.45 to 0.75, and no oxide of Hf or Zr could be checked. Other temperatures are nearly unchecked, and the cold values can be much lower still, as Si₃N₄'s was at 100 K.", "cautions": ["Some of these results are doubtful; see the notes after them."], "at_300_k_w_per_m_k": 0.813, "along_x_y_and_z_at_300_k_w_per_m_k": [0.807, 0.823, 0.808], "by_temperature_w_per_m_k": {"100 K": 0.376, "150 K": 0.539, "200 K": 0.661, "250 K": 0.75, "300 K": 0.813, "400 K": 0.892, "500 K": 0.936, "600 K": 0.962}, "notes_on_the_results": {"cautions": ["In this cell, some interpolated modes away from Γ are imaginary, and are left out."]}}, "dielectric_response": {"method": "Perturbation theory in r²SCAN+rVV10 by our DFT code, on a shifted 2×2×2 mesh, with the ions' part from the harmonic modes at Γ. One soft mode can dominate that part in a cell.", "known_error": "These weren't themselves checked against measurements. In 356 oxide cells both constants were a median 2% above those of a method in VASP, whose static constant erred by about 25% against measured oxides. That one was 1.6 to 1.8 times too high for five of nine films with much La or Zr, and only 0.4 to 0.6 of the four highest measured constants, those of Nb₂O₅, SrTa₂O₆, LaLuO₃ and a bismuth borate.", "electronic_dielectric_constant": 5.66, "static_dielectric_constant": 32.3, "mean_born_charges_e": {"Bi": 4.66, "Nb": 6.35, "O": -2.73, "Ti": 5.12}}, "notes_on_the_results": {"remarks": ["One melt gave no relaxation. The relaxation stalled."]}, "run_times": ["r²SCAN+rVV10 relaxation, perturbation theory with a field and Allen–Feldman sums in our DFT code (103 atoms): 681 s on 16 vCPUs (AMD EPYC)."]}